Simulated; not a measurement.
{"formula": "YPt6Zn", "space_group": "P4/mmm", "property": "orbital make-up of the electronic states", "method": {"name": "r²SCAN, with Löwdin's projections of the states", "program": "our DFT code", "known_error": "In our tests on 61 crystals, our DFT code and VASP agreed within 0.05 eV on a centre and 1 point on a share nine times in ten, but another choice of orbitals often changes a share by 10 to 60% of itself, and typically moves a centre by 0.1 eV, or by 0.3 for an early metal's d and 0.7 for a metal's p."}, "notes": ["Our DFT code projects the states on free atoms' orbitals, made orthogonal by Löwdin's method, and our own script averages over energy, so counts and shares are approximate.", "A shell's centre is the mean energy of the middle 80% of its filled states, over all its element's atoms, and its marks are the means around their 10% and 90% points. Its count includes its share of the bonds, so a formally empty shell has one too.", "In our tests against measurement (in arXiv:1505.05245 and arXiv:2007.11150), r²SCAN put the d states of Zn and Cd 1.6 to 3.2 eV too high.", "Energies are from the Fermi level, and states are counted down to −12 eV, or −17 for Y 4d and Zn 3d. A shell may have gaps between its marks, so its centre is a mean and needn't be a level. Weight in a distant band can pull a mark far out, and the centre too.", "Densities of states are of both spins, and are converged to about 5%, except beside narrow peaks and in dips. Those at the Fermi level are averaged over about 0.1 eV, so beside a steep edge they take in its tail.", "The rest of the states lies in shells that aren't named, such as most elements' outer s, or in no orbital, as between the atoms. Most metals' empty p shells aren't projected on, so their neighbours' counts and shares take in part of that weight.", "The d shell of Y is wide enough to take in part of the neighbours' states, so its weight in the filled states and at the Fermi level can be too high.", "These states are calculated without spin–orbit coupling, which would split Pt 5d."], "structure": {"cell": {"a": 4.023, "c": 7.903}, "sites": [["Y", "1a", 0, 0, 0], ["Pt", "1c", 0.5, 0.5, 0], ["Pt", "1d", 0.5, 0.5, 0.5], ["Pt", "4i", 0, 0.5, 0.2662], ["Zn", "1b", 0, 0, 0.5]], "relaxed_in": "r²SCAN", "starting_structure": "a calculated one from the Alexandria database"}, "values": {"filled_shells": {"Y 4d": {"electrons_per_atom": 2.3, "centre_eV": -3.3, "lower_mark_eV": -5.8, "upper_mark_eV": -0.6}, "Pt 5d": {"electrons_per_atom": 9.0, "centre_eV": -3.18, "lower_mark_eV": -5.5, "upper_mark_eV": -1.0}, "Zn 3d": {"electrons_per_atom": 10.0, "centre_eV": -7.06, "lower_mark_eV": -7.3, "upper_mark_eV": -5.7}}, "states_at_the_fermi_level_per_eV_per_atom": 0.79, "mean_states_per_eV_per_atom_in_ranges_from_the_fermi_level": {"−1.5 to 0 eV": 0.9, "−0.3 to 0 eV": 0.73, "0 to 0.3 eV": 0.68, "0 to 1.5 eV": 0.27}, "shares_at_the_fermi_level_percent": {"Pt 5d": 85, "Y 4d": 3, "the rest": 12}, "states_at_the_fermi_level_per_eV_per_atom_of_its_element": {"Y 4d": 0.2, "Pt 5d": 0.9, "Zn 3d": 0.009}}, "ground_state": {"method": "r²SCAN", "program": "our DFT code", "energy_above_hull_meV_per_atom": 5, "magnetic_order": "none"}, "notes_on_the_results": {"notes": ["Within 1.5 eV of the Fermi level the density of states, per eV and atom and averaged over about 0.1 eV, is highest (1.40) at −1.30 eV. Within 1.5 eV of the Fermi level it is lowest (0.10) at +0.75 eV."]}, "run_times": {"this_property": ["Our DFT code, r²SCAN single point with density of states (8 atoms, 405 k-points, 2,304-point k-mesh for the density of states): 16 s on 16 vCPUs (AMD EPYC)."]}}